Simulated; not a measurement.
{"formula": "K2Nb3O5Cl7", "space_group": "C2/c", "property": "surface energy and band edges", "of": {"face": "(3 1 0)", "termination": "Cl, with 2 Cl at 1.59 Å, K at 1.75 Å, K at 2.10 Å, Nb at 2.21 Å, 2 O at 2.83 Å, O2Cl at 3.37 Å, Cl at 3.52 Å, 2 Nb at 3.67 Å, Cl at 4.10 Å, Cl at 4.22 Å, Cl at 4.48 Å, 2 O at 4.62 Å and Cl at 5.01 Å beneath it as cut"}, "method": {"name": "r²SCAN on a slab", "program": "dft"}, "notes": ["The cut isn't flat, but goes round some atoms.", "The cut breaks 12.8 K–Cl (3.28 to 3.68 Å) and 2.3 Nb–O (2.12 Å) bonds per nm², for the two new faces together.", "The slab is bare and stoichiometric. A learned potential (PET-OMat) chose its cut and starting positions, from which r²SCAN relaxed it, with its middle held.", "The remaining notes are on the crystal's structure and ground state.", "The gap in r²SCAN is typically 20 to 30% too narrow, by our tests."], "caution": "Some of these results are doubtful; see the notes after them.", "structure": {"cell": {"a": 16.934, "b": 8.829, "c": 11.14, "beta": 112.94}, "sites": [["K", "8f", 0.2004, 0.0387, 0.3569], ["Nb", "4e", 0, 0.4626, 0.25], ["Nb", "8f", 0.0029, 0.2124, 0.9741], ["O", "4a", 0, 0, 0], ["O", "8f", 0.0026, 0.286, 0.1229], ["O", "8f", 0.0018, 0.3989, 0.875], ["Cl", "4e", 0, 0.9124, 0.25], ["Cl", "8f", 0.1526, 0.2134, 0.6324], ["Cl", "8f", 0.1526, 0.4272, 0.3411], ["Cl", "8f", 0.1573, 0.207, 0.0491]], "relaxed_in": "r²SCAN", "starting_structure": "a calculated one from the Materials Project", "slab": {"atoms": 102, "thickness_A": 13.4, "surface_cell": {"a": 11.14, "b": 15.72, "gamma": 77.9}}}, "values": {"surface_energy_J_per_m2": null, "ionisation_energy_eV": null, "electron_affinity_eV": null}, "ground_state": {"method": "r²SCAN", "program": "dft", "energy_above_hull_meV_per_atom": 0, "magnetic_order": "none"}, "notes_on_the_results": {"notes": ["More than 3.5 Å below the face, neighbouring atoms move 0.8 Å against each other as the slab relaxes, so it may no longer be a piece of this crystal. So its figures are unreliable, and none is given as a value."], "on_the_method": {"known_error": "None applies, since it gives no value."}}, "run_times": {"this_property": ["The learned potential PET-OMat, first guess at the structure, which DFT may not use (34 atoms): 15 s on 4 vCPUs (Intel Xeon).", "The learned potential PET-OMat, screening and relaxations of candidate slabs, 4 runs: from 2.6 min (at most 128 atoms, 1 face) to 8.7 min (at most 128 atoms, 12 faces) on 16 vCPUs (Intel Xeon), summing to 19 min.", "r²SCAN relaxation in a fixed cell, 4 runs (4 k-points, cell with vacuum): from 33 s (68 atoms, 6 steps) to 95 s (102 atoms, 8 steps) on 16 vCPUs (AMD EPYC), summing to 3.7 min.", "r²SCAN single point, 8 runs: from 10 s (34 atoms, 24 k-points) to 58 s (102 atoms, 6 k-points, cell with vacuum) on 16 vCPUs, summing to 3.6 min.", "r²SCAN single point with band energies (102 atoms, 6 k-points, bands at 14 k-points, cell with vacuum): 80 s on 16 vCPUs (AMD EPYC).", "r²SCAN single point with band energies, 2 runs (34 atoms, bands at 1 k-point): 17 s (15 k-points) and 18 s (12 k-points) on 4 vCPUs (AMD EPYC).", "HSE06 single point with band energies (34 atoms, 15 k-points, bands at 1 k-point): 19 s on 32 vCPUs (AMD EPYC).", "HSE06 single point (68 atoms, 4 k-points, cell with vacuum): 2.4 min on 16 vCPUs (AMD EPYC).", "Together these used 8.2 vCPU-hours.", "These runs were for 3 cuts of its faces together."]}}